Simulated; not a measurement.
{"formula": "Sr2AgAu3Ga4", "space_group": "P-4m2", "property": "optical response and colour of a metal", "method": {"name": "r²SCAN", "program": "dft", "known_error": "In our tests on 21 metals, its reflectance near 633 nm missed the measured one by 4 percentage points in the median, but by 19 to 28 in copper, TiN and AuAl₂, and in an earlier test by 38 in VN."}, "notes": ["The spectrum is that of independent particles, without local fields or spin–orbit coupling. The free electrons' damping isn't calculated, but taken as 0.1 eV. The transitions between bands are smeared by 0.1 eV, and their lifetimes, which would smooth peaks and dips, are left out.", "A reflectance is a flat surface's at normal incidence, and the colour is that of its mirror reflection in daylight. They and ε are means over polarisations. The film is free-standing and has that mean ε, and the sunlight is AM1.5G. The sphere is far smaller than the wavelength, and a value for a range is a mean over photon energy.", "r²SCAN puts the filled d bands of Au too high, so any transitions from them begin too low, in a true metal by some tenths of an eV.", "The lowest plasmon is taken as the first energy at which ε₁ rises through zero with an ε₂ under 2, or under 5 if that zero is sharp. The strongest peak of energy loss can lie far higher. Over 8 eV ε₁ often grazes zero, so the plasmon can be many eV wide, and another zero could have counted. Its energy hasn't been tested against measurement."], "values": {"unscreened_plasma_energy_of_free_electrons_eV": 4.98, "least_unscreened_plasma_energy_over_polarisations_eV": 3.27, "polarisation_of_plasmon_and_onset": "across c", "lowest_plasmon_eV": 11.67, "interband_onset_eV": null, "reflectance_percent": {"450 nm": 65, "550 nm": 69, "633 nm": 68, "650 nm": 68}, "permittivity_at_633_nm": {"ε1": -12, "ε2": 18}, "interband_ε2": {"0.5 eV": 112, "0.75 eV": 44, "1 eV": 29, "1.25 eV": 25, "1.5 eV": 22, "2 eV": 17, "3 eV": 5.5, "5 eV": 5.9}, "plasmonic_quality_−ε1/ε2_at_633_nm": 0.68, "colour_CIELAB": {"L*": 86, "a*": -2, "b*": 3, "C*": 4}, "sunlight_absorbed_by_an_opaque_piece_percent": 30, "daylight_through_a_10_nm_film_percent": 28, "width_of_hyperbolic_range_eV": 0.0, "absorption_of_a_small_sphere_in_water_um2_per_um3": {"400 to 700 nm": 24, "700 to 1350 nm": 4.8}, "mean_interband_ε2_from_800_to_2500_nm": 39}, "structure": {"cell": {"a": 4.487, "c": 10.633}, "sites": [["Sr", "2g", 0, 0.5, 0.2522], ["Ag", "1a", 0, 0, 0], ["Au", "1b", 0.5, 0.5, 0], ["Au", "2g", 0, 0.5, 0.6291], ["Ga", "1c", 0.5, 0.5, 0.5], ["Ga", "1d", 0, 0, 0.5], ["Ga", "2g", 0, 0.5, 0.8721]], "relaxed_in": "r²SCAN", "starting_structure": "a calculated one from the Alexandria database"}, "ground_state": {"method": "r²SCAN", "program": "dft", "energy_above_hull_meV_per_atom": 3, "magnetic_order": "none"}, "notes_on_the_results": {"notes": ["The free electrons' plasma energy is 4.98 eV (5.6 across c and 3.3 along c). The plasmon is given for light polarised across c, where the crystal conducts best. That polarisation's ε₁ first rises through zero at 4.39 eV, but with an ε₂ of 4.5 that is too damped to count as a plasmon. With such a loss a zero counts only if its width is under a fifth of its energy, and this one's width is 2.67 eV. The lowest zero that is sharp, or has little loss, is the plasmon at 11.67 eV.", "Up to 8 eV, the mean ε₂ of the transitions between bands has a local peak of 5.9 at 4.8 eV. For light polarised across c, the ε₂ of the transitions between bands is already over 1 at 0.3 eV, the lowest energy that is looked at, so no onset is given. A clear window, in which it stays under 1 just above the plasmon, is looked for only where the plasmon lies under 5 eV.", "At 633 nm, depending on the polarisation, it reflects 67% across c and 69% along c, a contrast of 2 points.", "Between 0.5 and 5 eV, a small sphere of it in water absorbs with its most prominent peak at 3.29 eV, where its cross-section for each volume is 78 μm² per μm³ and ε is −2.6 + 2.9i for the polarisation that absorbs most. The sphere's plasmon needs ε₁ near −3.5 and a small ε₂.", "From 3.53 eV to 4.38 eV, ε₁ is negative for one polarisation and positive for another, and that is the widest of several such stretches. But to count as hyperbolic it has to be larger in size than ε₂ in both, and no such range is 0.05 eV wide. Within that stretch it comes nearest at 3.99 eV, where ε is −1.5 + 4.3i across c and 1.7 + 4.9i along c."]}, "run_times": {"this_property": ["r²SCAN single point with independent-particle optics (10 atoms, 294 k-points, 147-point k-mesh for the optics, 149 bands, k·p interpolation between the k-points): 1.8 min on 4 vCPUs (AMD EPYC)."]}}